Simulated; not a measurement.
{"material": "amorphous SiO₂/largely crystalline HfO₂ with an oxide layer of 75% Be and 25% Ga", "family": "dipole layers between amorphous silica and largely crystalline hafnia", "design": {"dopant": "Ga", "codopant": "Be", "share": 75}, "added_cations_1e14_per_cm2": {"Be": 5.44, "Ga": 1.81}, "method": "Learned potentials made this structure. NEP89 quenched the two films, and PET-MAD relaxed them, and then, with every mass set to 25 u, melted the middle of the stack at 5000 K, held it at 3200 K for 4.5 ps, cooled it to 1400 K in 9 ps and then to 100 K, and relaxed it. r²SCAN at 500 eV (PAW, Γ point, dipole correction) then relaxed it for up to 12 steps, towards 0.12 eV/Å. Atoms tagged 0 stayed where the potentials put them, and those tagged 2 moved as one body. The undoped stacks' and crystalline oxides' values were calculated beforehand in the DFT code, with the same PAW files. A threshold shift is the vacuum step of a blank, which is the same stack with a layer of HfO₂, less this stack's.", "check_against_measurements": "This method missed its check: for six elements, differences between mean shifts were 0.32 V off, where 0.25 was allowed and predicting no change gives 0.44. That supports a large change's direction, and not its size. The other quantities are unchecked. No measured shift was compared for Be. No measured shift was compared for Ga.", "limits": "There is no silicon channel, gate metal or fixed charge, and the layer was put at the interface by hand. The potentials have no explicit long-range electrostatics. PET-MAD's energies favour large dipoles more than r²SCAN's do, so it probably exaggerates differences between layers. The slab's free faces can set its gap. The melt's height is fixed by an assumed volume for each oxide, which the added thickness mostly repeats.", "note": "This is one small glass. Its step scatters from glass to glass by 0.6 to 1.2 V, depending on the layer, so only the mean of many is a prediction. A state's shares are as the DFT code divides it among the atoms, and another division would give other shares.", "zero_of_the_shifts": "The blank only adds HfO₂ to HfO₂, which should shift nothing, yet its vacuum step lies 0.26 ± 0.05 V from that of the stack with no layer, for an unknown cause. So the zero of these shifts is unsure by about that much, and those from the blank were mostly more negative than the measured ones.", "threshold_shift_of_all_cells_V": {"mean": 0.144, "standard_error": 0.078, "cells": 127, "mean_from_the_stack_with_no_layer": 0.412}, "r2SCAN": {"vacuum_step_hafnia_less_silica_eV": -1.78, "slab_gap_eV": 3.716, "highest_filled_state_shares": {"O": 0.93, "Si": 0.01, "Hf": 0.01, "Be": 0.05, "Ga": 0.0}, "lowest_empty_state_shares": {"O": 0.4, "Si": 0.0, "Hf": 0.6, "Be": 0.0, "Ga": 0.0}, "threshold_shift_V": 0.764, "largest_force_left_eV_per_angstrom": 0.061, "dopants": {"Be": {"effective_coordination_number": 3.4, "oxygen_bond_angstrom": 1.589, "share_of_its_oxygens_on_Si": 0.5, "share_of_its_oxygens_on_Hf": 0.43}, "Ga": {"effective_coordination_number": 3.75, "oxygen_bond_angstrom": 1.836, "share_of_its_oxygens_on_Si": 0.57, "share_of_its_oxygens_on_Hf": 0.29}}, "Si_O_Si_bridges": 43, "oxygens_on_one_Si": 10, "O_O_bonds": 0}, "structure_from_the_learned_potentials": {"cell_angstrom": [10.5, 10.5, 28.0], "elements": "O Si O O O Si Si Si Si O O Si O O O O Si O O O O O O Si O Si O O O O O Si O O O O Si O O Si O O Si O Si Si O O O Si Si Si Si O Si Si O Si O O O Si Si O O O O O O O O O O Hf O O O Hf Hf Hf O O O Hf O O O O Hf Hf Hf Hf O Hf Hf O O O O O Hf Hf O O O Hf Hf Hf O O O O O O O Hf O O O O O O O Hf O O Hf Hf Hf O O Hf O O O O Hf O O O O O O Hf Be O O Be Ga O Be O Be Be O O O O Be Ga O", "tags": "10011101111111000001100011010111011110101011100001010001110100000111000122221112212121111111212211222121222122221112111221121212211122112211221211111111111111111", "positions_angstrom": [[4.981, 9.682, 12.395], [4.524, 10.298, 5.913], [1.972, 4.996, 6.459], [3.176, 0.008, 9.839], [2.437, 5.813, 10.689], [1.604, 2.807, 11.448], [3.104, 3.962, 7.029], [0.98, 5.76, 11.414], [5.724, 8.822, 11.317], [1.013, 9.155, 9.867], [8.25, 3.398, 12.711], [0.43, 10.135, 13.166], [1.083, 1.426, 10.718], [7.168, 2.75, 10.412], [4.598, 0.019, 7.551], [3.506, 0.895, 5.25], [0.924, 6.164, 6.924], [7.426, 4.479, 6.306], [9.435, 8.549, 8.623], [1.181, 6.262, 12.992], [7.346, 8.946, 11.381], [1.912, 10.171, 6.854], [0.801, 6.593, 8.493], [9.848, 1.529, 6.257], [1.777, 10.041, 12.216], [7.871, 5.021, 12.381], [3.828, 8.836, 5.689], [7.965, 0.904, 12.213], [4.62, 3.964, 6.362], [2.077, 2.714, 13.006], [4.847, 4.901, 10.728], [0.182, 7.812, 9.425], [3.237, 8.404, 8.207], [2.91, 3.185, 10.588], [6.367, 5.215, 12.939], [3.939, 5.581, 13.137], [1.767, 10.404, 10.627], [7.57, 10.186, 7.506], [5.809, 2.246, 12.772], [2.565, 8.672, 6.733], [2.486, 4.857, 14.788], [9.697, 3.078, 6.664], [7.15, 2.271, 11.984], [5.354, 7.269, 11.57], [5.152, 5.784, 12.045], [2.15, 1.126, 6.133], [9.974, 0.565, 7.57], [9.91, 5.659, 6.54], [6.497, 2.114, 6.893], [3.39, 4.625, 10.084], [7.138, 0.727, 6.323], [8.469, 10.091, 11.42], [8.919, 4.444, 7.012], [8.658, 4.427, 8.63], [4.135, 9.626, 8.836], [7.353, 4.152, 9.582], [5.353, 9.127, 9.747], [4.123, 4.815, 14.666], [6.092, 4.233, 8.508], [9.729, 9.494, 12.247], [2.488, 2.455, 7.028], [8.942, 10.105, 8.388], [6.124, 3.7, 6.965], [1.508, 7.546, 6.25], [8.492, 1.073, 5.478], [7.677, 5.224, 10.775], [8.772, 0.13, 9.91], [10.471, 6.862, 10.756], [3.309, 4.565, 8.494], [6.03, 0.002, 5.377], [0.724, 1.404, 5.4], [0.584, 4.142, 11.367], [3.555, 2.73, 20.932], [5.305, 3.847, 21.214], [0.058, 5.257, 20.732], [5.299, 5.218, 22.683], [4.873, 6.719, 18.158], [7.176, 0.055, 18.605], [6.832, 5.602, 18.416], [7.058, 1.264, 22.323], [7.056, 0.007, 20.741], [8.678, 2.288, 15.621], [1.804, 10.468, 22.695], [5.341, 2.795, 16.86], [7.053, 7.981, 20.924], [5.956, 1.353, 15.545], [1.787, 9.252, 19.192], [10.466, 9.166, 17.062], [1.462, 8.193, 15.978], [3.416, 10.292, 18.495], [0.096, 5.249, 18.591], [2.0, 2.768, 17.293], [3.544, 5.258, 20.732], [8.576, 2.844, 17.46], [8.809, 3.846, 21.216], [8.802, 5.22, 22.684], [1.955, 2.339, 15.376], [5.308, 4.285, 19.078], [8.811, 10.468, 22.693], [5.306, 10.469, 22.696], [5.303, 9.099, 21.224], [3.459, 5.397, 18.623], [3.552, 0.006, 20.74], [0.848, 9.308, 14.492], [0.058, 2.731, 20.934], [3.549, 6.509, 22.317], [1.806, 3.848, 21.22], [0.067, 10.326, 18.665], [0.057, 0.008, 20.736], [0.052, 7.982, 20.927], [5.309, 2.411, 22.743], [1.798, 7.661, 22.747], [8.741, 4.131, 19.106], [6.901, 7.173, 16.873], [5.321, 9.683, 18.97], [3.557, 1.261, 22.323], [10.196, 6.971, 15.691], [5.412, 9.265, 15.068], [1.541, 1.066, 18.199], [1.808, 2.41, 22.75], [5.303, 7.658, 22.745], [1.693, 6.364, 17.933], [9.085, 1.181, 18.494], [7.05, 6.511, 22.312], [0.077, 3.696, 17.282], [7.048, 5.257, 20.728], [4.838, 7.683, 16.225], [8.804, 9.099, 21.22], [0.058, 1.26, 22.324], [6.721, 1.888, 18.065], [10.488, 1.141, 13.516], [8.706, 8.026, 17.048], [7.06, 2.732, 20.93], [8.799, 7.661, 22.744], [6.99, 4.218, 17.022], [1.828, 4.016, 19.132], [1.801, 9.099, 21.22], [3.551, 7.982, 20.933], [3.899, 1.562, 17.635], [3.588, 4.063, 17.139], [1.802, 5.219, 22.694], [8.807, 2.411, 22.75], [8.715, 9.145, 19.014], [0.052, 6.513, 22.317], [4.62, 10.037, 13.805], [4.747, 3.36, 14.857], [7.433, 9.789, 16.744], [6.339, 10.363, 15.715], [9.512, 2.548, 14.085], [3.892, 0.862, 14.088], [1.594, 3.584, 14.38], [3.23, 8.941, 16.969], [2.651, 1.683, 14.108], [2.538, 6.255, 13.851], [4.984, 5.874, 15.484], [8.86, 6.012, 13.099], [2.935, 7.386, 14.91], [8.954, 6.501, 18.301], [5.154, 1.9, 14.158], [10.236, 5.837, 14.231], [0.078, 4.037, 14.327]]}, "structure_after_r2SCAN": {"cell_angstrom": [10.5, 10.5, 28.0], "elements": "O Si O O O Si Si Si Si O O Si O O O O Si O O O O O O Si O Si O O O O O Si O O O O Si O O Si O O Si O Si Si O O O Si Si Si Si O Si Si O Si O O O Si Si O O O O O O O O O O Hf O O O Hf Hf Hf O O O Hf O O O O Hf Hf Hf Hf O Hf Hf O O O O O Hf Hf O O O Hf Hf Hf O O O O O O O Hf O O O O O O O Hf O O Hf Hf Hf O O Hf O O O O Hf O O O O O O Hf Be O O Be Ga O Be O Be Be O O O O Be Ga O", "tags": "10011101111111000001100011010111011110101011100001010001110100000111000122221112212121111111212211222121222122221112111221121212211122112211221211111111111111111", "positions_angstrom": [[4.877, 9.737, 12.284], [4.524, 10.298, 5.913], [1.972, 4.996, 6.459], [3.158, -0.002, 9.831], [2.316, 5.791, 10.663], [1.476, 2.796, 11.343], [3.104, 3.962, 7.029], [0.842, 5.724, 11.345], [5.669, 8.822, 11.29], [1.014, 9.11, 9.865], [8.107, 3.38, 12.674], [0.362, 10.072, 13.132], [1.008, 1.382, 10.652], [7.162, 2.702, 10.346], [4.598, 0.019, 7.551], [3.506, 0.895, 5.25], [0.924, 6.164, 6.924], [7.426, 4.479, 6.306], [9.435, 8.549, 8.623], [1.002, 6.234, 12.922], [7.283, 8.938, 11.397], [1.912, 10.171, 6.854], [0.801, 6.593, 8.493], [9.848, 1.529, 6.257], [1.72, 10.02, 12.194], [7.712, 4.996, 12.37], [3.828, 8.836, 5.689], [7.903, 0.897, 12.2], [4.62, 3.964, 6.362], [1.917, 2.754, 12.905], [4.741, 4.914, 10.725], [0.156, 7.798, 9.414], [3.237, 8.404, 8.207], [2.806, 3.172, 10.527], [6.211, 5.185, 12.927], [3.767, 5.634, 13.08], [1.74, 10.379, 10.603], [7.57, 10.186, 7.506], [5.677, 2.218, 12.636], [2.565, 8.672, 6.733], [2.272, 4.876, 14.686], [9.697, 3.078, 6.664], [7.056, 2.242, 11.915], [5.271, 7.288, 11.593], [5.022, 5.802, 12.034], [2.15, 1.126, 6.133], [9.974, 0.565, 7.57], [9.91, 5.659, 6.54], [6.497, 2.114, 6.893], [3.299, 4.622, 10.075], [7.138, 0.727, 6.323], [8.408, 10.079, 11.404], [8.919, 4.444, 7.012], [8.658, 4.427, 8.63], [4.135, 9.626, 8.836], [7.345, 4.129, 9.559], [5.36, 9.098, 9.708], [3.909, 4.843, 14.591], [6.092, 4.233, 8.508], [9.663, 9.461, 12.205], [2.488, 2.455, 7.028], [8.942, 10.105, 8.388], [6.124, 3.7, 6.965], [1.508, 7.546, 6.25], [8.492, 1.073, 5.478], [7.567, 5.198, 10.765], [8.734, 0.121, 9.906], [10.344, 6.836, 10.705], [3.309, 4.565, 8.494], [6.03, 0.002, 5.377], [0.724, 1.404, 5.4], [0.439, 4.115, 11.242], [3.266, 2.837, 20.729], [5.017, 3.954, 21.01], [-0.23, 5.364, 20.528], [5.01, 5.325, 22.479], [4.607, 6.823, 18.016], [6.906, 0.127, 18.412], [6.6, 5.653, 18.212], [6.769, 1.371, 22.12], [6.767, 0.114, 20.538], [8.496, 2.218, 15.479], [1.516, 10.575, 22.492], [5.096, 2.838, 16.691], [6.764, 8.088, 20.721], [5.739, 1.388, 15.399], [1.501, 9.325, 18.994], [10.21, 9.206, 16.889], [1.26, 8.114, 15.999], [3.145, 10.377, 18.322], [-0.184, 5.339, 18.373], [1.747, 2.84, 17.136], [3.255, 5.365, 20.529], [8.328, 2.894, 17.266], [8.52, 3.953, 21.013], [8.513, 5.328, 22.48], [1.757, 2.358, 15.255], [5.038, 4.364, 18.879], [8.522, 10.575, 22.49], [5.017, 10.576, 22.493], [5.014, 9.206, 21.02], [3.222, 5.474, 18.428], [3.264, 0.113, 20.536], [0.71, 9.2, 14.433], [-0.231, 2.838, 20.731], [3.26, 6.616, 22.114], [1.517, 3.955, 21.017], [-0.206, 10.402, 18.463], [-0.232, 0.116, 20.532], [-0.237, 8.089, 20.724], [5.02, 2.518, 22.54], [1.509, 7.768, 22.544], [8.468, 4.229, 18.898], [6.655, 7.214, 16.726], [5.05, 9.765, 18.785], [3.268, 1.368, 22.12], [9.968, 6.91, 15.643], [5.181, 9.306, 14.924], [1.276, 1.141, 18.026], [1.52, 2.518, 22.547], [5.015, 7.766, 22.542], [1.436, 6.474, 17.682], [8.811, 1.251, 18.328], [6.762, 6.618, 22.109], [-0.188, 3.774, 17.102], [6.76, 5.364, 20.524], [4.591, 7.732, 16.076], [8.515, 9.206, 21.016], [-0.231, 1.367, 22.12], [6.466, 1.963, 17.905], [10.446, 1.086, 13.5], [8.451, 8.09, 16.887], [6.771, 2.839, 20.726], [8.51, 7.768, 22.541], [6.756, 4.263, 16.818], [1.553, 4.149, 18.929], [1.513, 9.206, 21.017], [3.262, 8.089, 20.73], [3.639, 1.648, 17.492], [3.344, 4.128, 16.96], [1.514, 5.326, 22.49], [8.518, 2.518, 22.547], [8.446, 9.224, 18.83], [-0.237, 6.62, 22.114], [4.421, 10.071, 13.668], [4.522, 3.378, 14.691], [7.19, 9.835, 16.57], [6.117, 10.402, 15.54], [9.388, 2.474, 13.974], [3.694, 0.895, 13.935], [1.409, 3.599, 14.246], [3.009, 8.992, 16.846], [2.446, 1.699, 13.985], [2.34, 6.273, 13.777], [4.78, 5.873, 15.433], [8.672, 6.019, 13.074], [2.74, 7.375, 14.862], [8.68, 6.599, 18.177], [4.96, 1.926, 13.999], [10.065, 5.809, 14.164], [-0.105, 4.005, 14.205]]}, "run_times": ["melt and quench of 2 cells with the learned potential PET-MAD, 64 runs (161 atoms): 1,880 to 5,848 s each on 4 vCPUs (AMD EPYC, Intel Xeon).", "r²SCAN relaxation, 127 runs (161 atoms): 128 to 845 s each on 16 vCPUs (AMD EPYC, Intel Xeon).", "HSE06 single point, 4 runs (161 atoms): 317 to 617 s each on 16 vCPUs (AMD EPYC)."]}